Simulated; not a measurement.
{"formula": "AuSbF6", "space_group": "Fm-3m", "property": "Seebeck coefficient against doping and temperature", "of": {"carriers": "electrons"}, "method": {"name": "Boltzmann equation at a constant relaxation time, on HSE06's bands with spin–orbit coupling, as our own script fitted them to its levels and r²SCAN's", "program": "The DFT code and BoltzTraP2 26.3.1", "known_error": "In our tests on 16 doped crystals with gaps under 1 eV in r²SCAN, it missed 66 measured coefficients by 20 μV/K in the median, and nine in ten by under 70."}, "notes": ["BoltzTraP2 interpolated the bands from 46 k-points that symmetry leaves distinct, and misses further points near the edges by about 1 meV.", "Each mass is that of one parabolic band with as many electrons and the same conductivity or Seebeck coefficient.", "While one sign of carrier conducts, the coefficient depends on how the relaxation time changes with energy, and not on its length. The second set of values has scattering in proportion to the density of states, which in doped crystals missed measurements by more, nearly always falling short, and sometimes had the wrong sign.", "The highest power factor is sought among the dopings of 10¹⁷ to 10²¹ per cm³ that give the coefficient the carriers' own sign, and leave the Fermi level within 0.5 eV of the gap.", "Doping only moves the Fermi level in the static crystal's bands, which is crude at 10²¹ per cm³. Phonon drag and polarons are left out, and whether the crystal can be so doped or so heated isn't calculated.", "The remaining notes are on the crystal's structure and ground state.", "With spin–orbit coupling a gap in r²SCAN is usually too narrow, so it needn't be nearer the real one than the gap without."], "caution": "Some of these results are doubtful; see the notes after them.", "values": {"net_doping_per_cm3": [1e+18, 1e+19, 1e+20, 1e+21], "seebeck_coefficient_microvolt_per_K": {"300 K": [-405, -214, -69, null], "600 K": [-495, -299, -124, null], "900 K": [-547, -350, -166, null]}, "seebeck_coefficient_with_scattering_by_density_of_states_microvolt_per_K": {"300 K": [-357, -173, -47, null], "600 K": [-448, -255, -91, null], "900 K": [-501, -305, -127, null]}, "conductivity_over_relaxation_time_1e18_per_ohm_m_s": {"300 K": [0.056, 0.56, 5.5, null], "600 K": [0.055, 0.55, 5.4, null], "900 K": [0.055, 0.54, 5.4, null]}, "fermi_level_above_the_conduction_band_bottom_eV": {"300 K": [-0.06, 0.01, 0.15, null], "600 K": [-0.17, -0.04, 0.14, null], "900 K": [-0.3, -0.11, 0.11, null]}, "conductivity_mass_in_electron_masses": {"300 K": [0.51, 0.51, 0.51, null], "600 K": [0.51, 0.51, 0.52, null], "900 K": [0.52, 0.52, 0.52, null]}, "seebeck_mass_in_electron_masses": {"300 K": [0.5, 0.5, 0.51, null], "600 K": [0.5, 0.5, 0.51, null], "900 K": [0.51, 0.51, 0.51, null]}, "highest_power_factor_over_relaxation_time_1e10_W_per_m_K2_s": {"300 K": 3.0, "600 K": 8.4, "900 K": 15}, "doping_at_that_power_factor_per_cm3": {"300 K": 3e+19, "600 K": 9e+19, "900 K": 2e+20}, "seebeck_coefficient_at_that_power_factor_microvolt_per_K": {"300 K": -131, "600 K": -131, "900 K": -134}, "gap_of_these_bands_eV": 1.7}, "structure": {"cell": {"a": 8.735}, "sites": [["Au", "4a", 0, 0, 0], ["Sb", "4b", 0.5, 0.5, 0.5], ["F", "24e", 0.2821, 0, 0]], "relaxed_in": "r²SCAN", "starting_structure": "a calculated one from the Alexandria database"}, "ground_state": {"method": "r²SCAN", "program": "dft", "energy_above_hull_meV_per_atom": 83, "magnetic_order": "none"}, "notes_on_the_results": {"notes": ["The bands are r²SCAN's, corrected by a fit to HSE06's own levels at 50 k-points. Near the edges the fit misses a point that is left out of it by about 1 meV, on average.", "The bands have a gap of 1.70 eV, against a gap of 0.45 eV in r²SCAN with spin–orbit coupling.", "Within 0.3 eV of their bottom, the conduction bands have minima at Γ (one valley).", "A null Seebeck coefficient at one doping is where the Fermi level would lie over 0.5 eV beyond the gap, which wasn't calculated.", "The remaining notes are on the crystal's structure and ground state.", "In our tests on compounds of Rh, Ir, Pd, Pt or Au with oxygen or a halogen, so narrow a gap in r²SCAN was typically 45 to 65% narrower than HSE06's, which may itself be too wide."]}, "run_times": {"this_property": ["r²SCAN+SOC single point with band energies, 3 runs (8 atoms, 5×5×5 k-mesh): from 11 s (bands at 4 k-points) to 15 s (bands at 16 k-points) on 4 vCPUs (Intel Xeon), summing to 40 s.", "r²SCAN+SOC single point with band energies (8 atoms, 5×5×5 k-mesh, bands at 56 k-points): 11 s on 16 vCPUs (AMD EPYC).", "Gaussian-process model of a hybrid's correction to the bands, 3 runs: 1 to 2 s each on 4 vCPUs (AMD EPYC), summing to 4 s.", "HSE06+SOC single point with band energies, 2 runs (8 atoms, 3×3×3 k-mesh, light settings): 38 s (bands at 27 k-points) and 44 s (bands at 19 k-points) on 16 vCPUs.", "BoltzTraP2, band interpolation and Boltzmann transport (8 atoms, 4 bands, 46 irreducible k-points): 3 s on 4 vCPUs (AMD EPYC).", "BoltzTraP2, band interpolation and search for valleys (8 atoms, 4 bands, 46 irreducible k-points): 3 s on 4 vCPUs (AMD EPYC).", "Together these used 28 vCPU-minutes."]}}